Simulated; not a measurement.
{"step": "CH3CHCCCH2* → CH3CCCCH2* + H*", "face": "CsCl-type RuSi(110)", "about": "Part of a network of reactions for the thermal atomic layer deposition of RuSi on itself. The slab was cut from the crystal at rev-vdW-DF2's lattice (a = 2.931 Å), and is 6.3 Å thick, with its lowest 50% of atoms held and Ru and Si outermost. In rev-vdW-DF2 it had the lowest surface energy of 8 endings of 5 low-index faces that aren't polar, each in its smallest cell, at chemical potentials midway between those of the film's equilibria with its two neighbouring solids. In rev-vdW-DF2's tests of this slab with Cl, CO and an adatom, a finer k-mesh than the energies' moved an energy of adsorption by up to 0.03 eV (1.5%), a wider cell (where the site was the same) by 0.02 eV (1.1%), and more held layers by 0.04 eV (2.2%), where the percentages are of those energies' mean size. The film is taken to be this form of the crystal, though it may grow in another, or be amorphous.", "method": "Plane-wave PAW DFT in our DFT code. rev-vdW-DF2 made the structures and vibrations, from starts that learned potentials proposed, and r²SCAN+rVV10, optB88-vdW and RPBE are single points on those structures. optB88-vdW is close kin to rev-vdW-DF2, so their agreement shows little, and RPBE has no dispersion, so it binds large fragments too weakly. A star marks what is adsorbed. Each fragment is alone in its cell on a clean face, where a film that grows is crowded and rough. Energies are electronic, with no zero-point energy unless they say so. The slab is Ru32Si32, with its lowest 32 atoms held, in a cell of 0.97 nm² by 22.5 Å, with a dipole correction. Its k-mesh is 2×2 shifted for structures and 3×3 for energies, which are extrapolated from a Gaussian smearing of 0.2 eV. Each energy had a search for lower electronic states. rev-vdW-DF2's also tested for a magnet, and the other methods have spin only where it found one. Wavenumbers are with the slab held still, so by the reduced mass the stretch of a bond to one of its atoms is too low, by up to about half where that atom is much the lighter. Reactants and products are each at their lowest found, and apart, from runs that aren't among those timed here. Free molecules and solids were relaxed in rev-vdW-DF2 too, in cells and meshes of their own, and each method has one cutoff for them and the slab. Atoms count as bonded within 1.22 times the sum of their covalent radii plus 0.1 Å, and hollows of different stacking aren't told apart.", "search": "The learned potential PET-MAD began 18 scans and 40 guesses with the bonds half made, and refined the lowest, which it also tried at 24 other places. Another learned potential climbed from 32 copies of the lowest tops. DFT tried 1 of the lowest paths, and a lower one may exist. Moves between sites and conformers are taken to be faster than the step. One calculator jumped between all these structures, which is the likely cause of any warning on its trajectory's energy.", "known_errors": ["Against 15 barriers of small molecules on Ru, Rh, Ir and NiAl, derived from measurements (three are those of functionals that match molecular beams, one of them RPBE), the mean absolute error was 0.41 eV (46% of the mean size) in rev-vdW-DF2, 0.50 (55%) in r²SCAN+rVV10, 0.35 (39%) in optB88-vdW and 0.16 (18%) in RPBE. On average rev-vdW-DF2 put the 7 from the gas 0.56 eV (77%) too low, the 5 splittings on the surface 0.29 eV (31%) too low and the 3 recombinations 0.28 eV (22%) too high. In rev-vdW-DF2, 29 differences between them of over 0.2 eV (0.87 on average) were 58% off, and 86% had the right sign. So rev-vdW-DF2 missed our pass mark (0.2 eV and 25%, with differences under 50% off and 85% right in sign). RPBE met it. Trends between faces are barely tested. No measured case had a halogen, a precursor or a large ligand, or was on Mo or a silicide.", "A random 162 steps were searched again on PET-MAD alone, about three times as hard and from another seed. In rev-vdW-DF2 its top was over 0.1 eV lower (about 14% of a typical barrier) in 24, and that much higher in 11. Only 10 of the lower ones were converged saddles that lead to the products, and those were at most 0.5 eV lower.", "As a test of the program alone, VASP made r²SCAN+rVV10 single points on the same structures for 1099 steps of smaller fragments without spin. Its barriers differed from our DFT code's by a mean 0.004 eV (0.6% of their mean size), and by at most 0.03."], "outcome": "The top is a saddle that was converged on DFT's forces, with a negative curvature along its mode. DFT relaxations from its two sides gave the structures before and after it. Those could stop at 0.05 eV/Å, so either may be a shelf and no true minimum.", "top_above_the_reactants_eV": {"rev-vdW-DF2": 1.13, "r²SCAN+rVV10": 1.24, "optB88-vdW": 1.2, "RPBE": 1.24, "range": "0.11 eV, 9% of their mean size (0.11 eV without RPBE)"}, "top_above_the_free_molecule_eV": {"rev-vdW-DF2": -1.34, "r²SCAN+rVV10": -1.5, "optB88-vdW": -1.16, "RPBE": 0.24, "range": "1.74 eV, 164% of their mean size (0.34 eV without RPBE)", "signs": "differ, but only by RPBE's"}, "reaction_energy_eV": {"rev-vdW-DF2": 0.89, "r²SCAN+rVV10": 0.97, "optB88-vdW": 0.96, "RPBE": 1.03, "range": "0.14 eV, 15% of their mean size (0.08 eV without RPBE)", "signs": "agree"}, "rates": {"about": "By transition-state theory, at kT/h over the highest in free energy of the top and the two sides, with no tunnelling, diffusion or count of equivalent paths. Where two fragments meet, a constant is per site, and is to be multiplied by both coverages. The adsorbate's atoms vibrate harmonically on a rigid slab, with imaginary modes and those under 50 cm⁻¹ raised to that, which understates the entropy of what is loosely bound.", "°C": [200, 300, 400], "forward": {"rev-vdW-DF2_zero_point_change_to_the_top_eV": -0.17, "rev-vdW-DF2_prefactor_over_the_top_at_300_°C_per_s": "7.3e+12", "log10_rate_constant_per_s": {"rev-vdW-DF2": [2.5, 4.4, 5.7], "r²SCAN+rVV10": [1.3, 3.4, 4.9], "optB88-vdW": [1.8, 3.8, 5.2], "RPBE": [1.4, 3.5, 4.9], "range": [1.2, 1.0, 0.8], "range_without_RPBE": [1.2, 1.0, 0.8]}}, "backward": {"rev-vdW-DF2_zero_point_change_to_the_top_eV": -0.01, "rev-vdW-DF2_prefactor_over_the_top_at_300_°C_per_s": "4.4e+12", "log10_rate_constant_per_s": {"rev-vdW-DF2": [10.2, 10.7, 11.0], "r²SCAN+rVV10": [9.8, 10.3, 10.7], "optB88-vdW": [10.2, 10.7, 11.0], "RPBE": [10.6, 11.0, 11.3], "range": [0.8, 0.7, 0.6], "range_without_RPBE": [0.4, 0.4, 0.3]}}, "from_the_gas": {"about": "Of an ideal gas that is trapped at every collision, and then either leaves or takes this step, on 15 sites a nm².", "collisions_per_site_and_s_at_10_Pa": [9900.0, 9000.0, 8300.0], "log10_chance_per_collision": {"rev-vdW-DF2": [0.0, 0.0, 0.0], "r²SCAN+rVV10": [0.0, 0.0, 0.0], "optB88-vdW": [0.0, 0.0, 0.0], "RPBE": [-8.6, -8.2, -7.9], "range": [8.6, 8.2, 7.9], "range_without_RPBE": [0.0, 0.0, 0.0]}}}, "in_rev-vdW-DF2": {"apart": {"CH3CHCCCH2*": "C to 1 Ru (×2); C to 1 Ru and 1 Si (×2)", "CH3CCCCH2*": "C to 1 Ru; C to 2 Ru; C to 1 Ru and 1 Si (×2)", "H*": "H to 1 Ru"}, "along_the_path": {"before": {"eV_against_the_top_on_the_structures_mesh": -1.1, "parting_C6–H7_Å": 1.09, "bonded": "C to 1 Ru (×2); C to 1 Ru and 1 Si (×2)"}, "top": {"eV_against_the_top_on_the_structures_mesh": 0.0, "parting_C6–H7_Å": 1.69, "bonded": "C to 1 Ru; C to 1 Ru and 1 Si (×2); C to 2 Ru; H to 1 Ru"}, "after": {"eV_against_the_top_on_the_structures_mesh": -0.18, "parting_C6–H7_Å": 2.41, "bonded": "C to 1 Ru; C to 1 Ru and 1 Si (×2); C to 2 Ru; H to 1 Ru"}}, "at_the_top": {"bonds_to_the_slab_Å": {"C1–Ru(s)": [2.33], "C4–Si(s)": [1.9], "C4–Ru(s)": [2.38], "C5–Si(s)": [1.82], "C5–Ru(s)": [2.24], "C6–Ru(s)": [2.2, 2.24], "H7–Ru(s)": [1.65]}, "own_bonds_Å": {"C1–C4": 1.4, "C4–C5": 1.5, "C5–C6": 1.41, "C6–C8": 1.5}, "bader_charge_e": -1.71, "bader_charges_e": {"C1": -0.12, "C4": -0.71, "C5": -0.81, "C6": -0.2, "C8": 0.05}, "work_function_eV": {"clean": 5.14, "with_it": 4.46}, "d_band_centre_of_the_bonded_atoms_when_clean_eV": -1.33, "largest_move_of_a_slab_atom_Å": 0.38, "wavenumbers_cm-1": "646i 136 173 200 206 234 322 343 360 444 457 479 542 680 705 843 874 977 994 1043 1075 1289 1350 1395 1413 1431 1448 1874 2920 2979 3010 3018 3104", "structure_Å": "C1 0.00 0.00 2.22; H2 0.38 0.87 2.77; H3 -0.97 -0.39 2.54; C4 0.90 -0.82 1.53; C5 2.32 -0.45 1.22; C6 3.64 -0.67 1.64; H7 4.58 0.74 1.64; C8 4.05 -1.22 2.98; H9 5.05 -1.67 2.95; H10 4.07 -0.41 3.73; H11 3.33 -1.98 3.31; Ru(s) -0.39 0.42 -0.04; Si(s) 0.49 -2.15 0.24; Si(s) 2.08 0.65 -0.22; Ru(s) 3.29 -1.96 -0.11; Ru(s) 4.92 0.30 0.09"}}, "notes": ["No barrier was sought between the gas and its adsorbed state."], "run_times": ["a search for a fragment's poses with the learned potential PET-MAD (75 atoms): 564 s on 16 vCPUs (AMD EPYC).", "a search for a step's saddles with the learned potential PET-MAD (75 atoms): 990 s on 16 vCPUs (AMD EPYC).", "rev-vdW-DF2 search for a saddle and its ends in our DFT code, with the learned potential PET-MAD choosing the steps (75 atoms): 579 s on 16 vCPUs (Intel Xeon).", "rev-vdW-DF2 relaxation of a slab in our DFT code (64 atoms): 22 s on 16 vCPUs (AMD EPYC).", "rev-vdW-DF2 single point on a slab in our DFT code, with a search for lower electronic states, 3 runs (64 to 75 atoms): 13 to 255 s each on 16 vCPUs (AMD EPYC, Intel Xeon).", "r²SCAN+rVV10 single point on a slab in our DFT code, with a search for lower electronic states, 2 runs (64 to 75 atoms): 57 to 106 s each on 16 vCPUs (AMD EPYC).", "optB88-vdW single point on a slab in our DFT code, with a search for lower electronic states, 2 runs (64 to 75 atoms): 25 to 29 s each on 16 vCPUs (AMD EPYC).", "RPBE single point on a slab in our DFT code, with a search for lower electronic states, 2 runs (64 to 75 atoms): 15 to 22 s each on 16 vCPUs (AMD EPYC).", "searches for saddles and their ends with a learned potential, and not DFT (75 atoms): 15 s on one shared H100.", "rev-vdW-DF2 force constants of an adsorbate by finite differences in our DFT code, 2 runs (75 atoms): 437 to 1,148 s each on 16 vCPUs (Intel Xeon)."]}